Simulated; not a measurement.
{"material": "amorphous Co₄₀Fe₄₀Hf₂₀", "nominal_atomic_percent": {"Co": 40.0, "Fe": 40.0, "Hf": 20.0}, "how_its_cells_were_made": "The learned potential PET-OMat-S 1.0 cooled 4 melts of about 100 atoms (starting temperature 1800 to 2100 K) at 14 to 17 K/ps, with its pressure corrected to DFT's, to 45% of their starting temperature, and then to 300 K in a few ps. VASP, in r²SCAN at one k-point, with collinear spin from a ferromagnetic start, then relaxed each glass's atoms and volume at 0 K. So fast a quench leaves more disorder than a real glass has, and the composition may really crystallise or unmix.", "cell": "Number 3 of 4. One cell's values scatter about the glass's.", "atoms_in_the_cell": {"Co": 40, "Fe": 40, "Hf": 20}, "structure": {"method": "A learned potential's quench, relaxed in r²SCAN by VASP.", "cubic_cell_side_angstrom": 11.0, "positions_angstrom": {"Co": [[0.85, 3.78, 1.38], [5.11, 8.44, 5.91], [5.27, 5.13, 10.24], [2.06, 1.31, 6.02], [2.93, 2.05, 0.6], [4.25, 1.63, 5.15], [10.29, 8.27, 1.69], [10.8, 1.0, 4.58], [6.85, 2.53, 1.88], [9.52, 3.74, 9.32], [0.89, 4.15, 8.45], [5.82, 7.25, 0.45], [3.08, 0.11, 9.99], [10.87, 4.97, 10.67], [2.87, 8.49, 9.09], [2.95, 8.04, 6.93], [5.91, 2.41, 6.79], [0.13, 10.62, 6.43], [2.12, 10.45, 7.81], [1.53, 8.69, 2.85], [7.01, 9.52, 7.94], [8.21, 0.85, 6.99], [8.22, 3.72, 3.27], [6.62, 0.33, 2.91], [2.5, 10.9, 1.6], [7.91, 3.0, 7.94], [3.53, 6.94, 10.63], [4.61, 2.0, 2.86], [2.96, 3.78, 4.7], [6.86, 5.23, 1.65], [1.61, 10.49, 4.3], [10.03, 4.85, 4.71], [3.16, 6.0, 8.24], [7.43, 4.02, 5.75], [7.75, 0.73, 0.54], [10.23, 6.03, 8.51], [10.46, 2.97, 3.08], [6.14, 5.95, 5.94], [0.23, 6.84, 3.85], [6.02, 9.37, 1.66]], "Fe": [[4.43, 9.19, 10.74], [6.9, 3.0, 10.28], [7.41, 7.94, 6.11], [9.18, 2.55, 5.28], [6.59, 0.73, 8.86], [9.02, 1.29, 2.54], [3.61, 8.21, 1.76], [9.82, 7.08, 6.16], [9.2, 10.26, 8.71], [8.95, 3.22, 0.67], [8.91, 1.38, 9.71], [8.58, 7.79, 8.39], [3.03, 6.04, 3.58], [4.39, 5.73, 1.48], [0.68, 3.19, 5.54], [5.94, 4.47, 8.05], [10.08, 7.45, 10.58], [4.1, 0.99, 7.63], [1.06, 4.64, 3.56], [9.89, 10.32, 0.13], [3.03, 3.98, 2.2], [2.16, 1.96, 8.94], [3.05, 8.14, 4.53], [7.87, 7.55, 1.74], [6.86, 2.04, 4.46], [4.98, 3.44, 0.87], [1.32, 6.56, 9.58], [9.88, 4.33, 6.94], [3.35, 10.24, 5.93], [3.95, 6.05, 5.85], [4.65, 2.51, 9.43], [8.49, 9.93, 2.03], [7.16, 9.25, 3.97], [0.41, 10.9, 9.33], [9.09, 9.53, 6.48], [7.99, 5.71, 7.39], [8.52, 0.18, 4.65], [4.67, 9.79, 8.24], [0.13, 10.8, 2.24], [1.03, 8.6, 5.63]], "Hf": [[9.97, 9.03, 4.09], [1.53, 6.38, 1.39], [8.03, 6.22, 4.24], [5.53, 7.21, 8.46], [4.26, 10.35, 3.39], [5.21, 0.7, 0.47], [1.94, 1.84, 3.25], [0.38, 1.75, 0.08], [6.09, 10.83, 5.95], [2.7, 4.3, 10.34], [9.71, 5.53, 1.93], [5.44, 7.33, 3.48], [7.9, 5.75, 10.23], [5.39, 4.25, 3.86], [10.68, 1.81, 7.69], [7.36, 9.15, 10.47], [3.36, 3.58, 7.16], [0.24, 8.48, 8.15], [1.43, 9.19, 0.11], [1.28, 5.87, 6.23]]}}, "density": {"method": "The volume that VASP's r²SCAN gave after the learned potential's quench.", "known_error": "Against 31 measured amorphous metals it was 3% high on average, and its root-mean-square error in a change was 9%.", "g_per_cm3": 10.2}}